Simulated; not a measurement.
{"formula": "Cu", "space_group": "Fm-3m", "property": "the thermal expansion, the Grüneisen parameter, and the volume and bulk modulus when warm", "method": {"name": "quasi-harmonic phonons, starting from the crystal as relaxed in r²SCAN", "program": "The DFT code; the learned potential PET-OMAD; the learned potential PET-MAD; the learned potential PET-OMat", "settings": {"functional": "PBEsol", "axes": false}, "run_in": "PBEsol", "by_quantity": ["bulk modulus: PBEsol, Reuss's bound at 300 K, on the crystal relaxed again in that", "Grüneisen parameter, linear thermal expansion: PBEsol, quasi-harmonic to first order, at 300 K, on the crystal relaxed again in that", "heat capacity: PBEsol, quasi-harmonic to first order, at constant pressure, with the electrons' part, if any, at 300 K, on the crystal relaxed again in that", "mean linear thermal expansion: PBEsol, quasi-harmonic to first order, on the crystal relaxed again in that"], "in_general": "Phonons at a few wavevectors are calculated with the crystal pulled and pushed, after relaxing it in the chosen functional. Grüneisen's relation gives the expansion, at the volume of 0 K. Further anharmonicity and magnetic disorder are left out. For 50 simple crystals at 300 K, PBEsol and r²SCAN were typically 5–10% off measurement, and one time in ten a quarter off (Adachi, 2009; Corruccini and Gniewek, 1961; others). The DFT code gives the forces and stresses. Our own scripts take the compliance and the phonons by finite differences, and sum over the modes. Learned potentials, on structures that they relaxed, usually guide the choice of wavevectors and swelling.", "caveats": ["Learned potentials only chose its wavevectors and screened its stability.", "Here the full approximation takes each frequency as a straight line in the strain. In our test on seven cubic crystals, a fifth to a third of its rise over the first-order value came from that simplification.", "This first-order formula was chosen here over the full quasi-harmonic one because it matched measured expansions better, and this crystal may have been among those compared."]}, "caution": "Some of these results are doubtful; see the notes after them.", "values": {"mean_linear_thermal_expansion_at_300_K_by_PBEsol_in_10⁻⁶/K": 14.2, "mean_linear_thermal_expansion_from_300_to_1000_K_by_PBEsol_in_10⁻⁶/K": 14.9, "mean_Grüneisen_parameter_at_300_K_by_PBEsol": 2.03, "thermal_pressure_coefficient_at_300_K_by_PBEsol_in_MPa/K": 7.01, "Reuss_bulk_modulus_at_300_K_by_PBEsol_in_GPa": "158.0 (and 168.2 at 0 K without vibrations)", "heat_capacity_at_constant_pressure_at_300_K_by_PBEsol_in_J/(K·mol_of_atoms)": 24.3, "volume_at_300_K_with_vibrations_by_PBEsol_in_Å³_per_atom": "11.48 (and 11.31 without them)", "mean_linear_thermal_expansion_at_300_K_in_the_full_quasi-harmonic_approximation_by_PBEsol_in_10⁻⁶/K": 15.5, "share_of_the_positive_part_of_the_expansion_at_300_K_that_modes_with_a_negative_Grüneisen_parameter_cancel_by_PBEsol_in_%": 0}, "structure": {"cell": {"a": 3.577}, "sites": [["Cu", "4a", 0, 0, 0]], "relaxed_in": "r²SCAN", "starting_structure": "a measured one from the Crystallography Open Database"}, "notes_on_the_results": {"notes": ["Thermal expansion, quasi-harmonic to first order, in the DFT code with PBEsol, after relaxing the crystal again in that method, to 11.31 Å³ per atom. The phonons are frozen waves at 6 special wavevectors, in supercells of up to 6 atoms, with the crystal pulled and pushed by up to 0.8%. The wavevectors were chosen by the learned potentials PET-OMAD and PET-MAD, which give 16.3 and 20.0 × 10⁻⁶/K for the mean coefficient, on structures that the potentials relaxed and DFT didn't. In our tests such a set typically missed a denser one's mean coefficient by 1%, and one time in ten by 4%.", "At 300 K the mean linear coefficient is 14.2 × 10⁻⁶/K. The mean coefficient is 9.0 at 100 K, 13.2 at 200 K, 14.7 at 400 K, 14.9 at 500 K, 15.1 at 700 K and 15.2 at 1000 K, and averages 14.9 from 300 to 1000 K. By 1300 K its mean length has changed by over 1.7%, beyond which this first-order theory isn't trusted. At face value, and if the crystal stays solid, it gives 15.3 at 1300 K. The modes and the stiffness are kept as at 0 K, so a real crystal's coefficient usually rises further when hot.", "At 300 K the coefficient is the mean Grüneisen parameter, 2.03, times the heat capacity, 3.46 J/(K cm³), over three times the bulk modulus, 164.1 GPa by Reuss's bound, all at the volume that zero-point motion gives at 0 K. The first two multiply to the thermal pressure coefficient, by which the pressure rises at fixed volume: 7.01 MPa/K. The full quasi-harmonic approximation, which lets the crystal soften as it swells, gives 15.5 × 10⁻⁶/K, which is no surer. Here the full approximation takes each frequency as a straight line in the strain. In our test on seven cubic crystals, a fifth to a third of its rise over the first-order value came from that simplification.", "The lowest third of the modes, at 117 cm⁻¹ on average, have a Grüneisen parameter of 1.81, and add 4.3 × 10⁻⁶/K to the mean coefficient. For the middle third (173 cm⁻¹) those are 2.05 and 4.8, and for the highest (230 cm⁻¹) 2.28 and 5.1. In our test, a finer set of wavevectors typically moved such a parameter by under 0.1, but by up to 0.4, and a frequency by up to 6%. No mode at these wavevectors has a negative Grüneisen parameter.", "Zero-point motion changes the static crystal's volume by +0.58%, and warming to 300 K by a further +0.87%, which makes 11.48 Å³ per atom. That takes the bulk modulus from the static crystal's 168.2 GPa to 158.0. The heat capacity at 300 K is 23.7 J/(K·mol of atoms) at constant volume, and 24.3 at constant pressure. Of each, 0.2 is the electrons'.", "The calculated modes' frequencies follow, in cm⁻¹ at the volume of 0 K, with each one's Grüneisen parameter under an even pressure in brackets. At q = (1/6, 1/6, 1/6), which stands for 7.4% of the zone: 2 × 60 (1.67), 140 (2.18). At L, which stands for 3.7% of the zone: 2 × 119 (1.62), 260 (2.35). At q = (1/2, 1/6, 1/6), which stands for 22.2% of the zone: 126 (1.91), 127 (1.86), 211 (2.23). At q = (1/2, 1/2, 1/6), which stands for 22.2% of the zone: 121 (1.65), 162 (2.07), 239 (2.31). At q = (5/6, 1/6, 1/6), which stands for 22.2% of the zone: 167 (1.89), 185 (2.14), 243 (2.30). At q = (5/6, 1/2, 1/6), which stands for 22.2% of the zone: 161 (1.97), 199 (2.23), 234 (2.30). Here q is in the reciprocal axes of the conventional cell.", "In DFT the crystal is stable at the wavevectors that were calculated, near the volume that zero-point motion gives it, and hasn't been tested elsewhere. The electrons are smeared by 0.25 eV, which can hide an instability that comes from states near the Fermi level. The crystal is stable throughout the zone in the learned potentials PET-OMAD, PET-MAD and PET-OMat, on structures that the potentials relaxed and DFT didn't. Left out are defects, melting and other changes of phase, and any anharmonicity beyond the modes' shift with strain. In our test the first-order coefficient in plain PBEsol was 12% too low for Ti, and 14% for Cu."], "on_the_method": {"caveats": ["The crystal is stable throughout the zone in the learned potentials PET-OMAD, PET-MAD and PET-OMat, on structures that the potentials relaxed and DFT didn't. Left out are defects, melting and other changes of phase, and any anharmonicity beyond the modes' shift with strain. In our test the first-order coefficient in plain PBEsol was 12% too low for Ti, and 14% for Cu.", "The wavevectors were chosen by the learned potentials PET-OMAD and PET-MAD, which give 16.3 and 20.0 × 10⁻⁶/K for the mean coefficient, on structures that the potentials relaxed and DFT didn't. In our tests such a set typically missed a denser one's mean coefficient by 1%, and one time in ten by 4%.", "For the middle third (173 cm⁻¹) those are 2.05 and 4.8, and for the highest (230 cm⁻¹) 2.28 and 5.1. In our test, a finer set of wavevectors typically moved such a parameter by under 0.1, but by up to 0.4, and a frequency by up to 6%."]}}, "run_times": {"this_calculation": ["PBEsol single point, 19 runs: from 1 s (1 atom, 9×9×9 k-mesh) to 15 s (6 atoms, 468 k-points) on 4 vCPUs (AMD EPYC), summing to 2.3 min.", "PBEsol relaxation, 2 runs (1 atom): 3 s (20×20×20 k-mesh, 4 steps) and 3 s (26×26×26 k-mesh, 3 steps) on 4 vCPUs (AMD EPYC).", "The learned potential PET-OMAD, relaxation, and quasi-harmonic phonons in supercells (1-atom unit cell): 27 s on 4 vCPUs (AMD EPYC).", "The learned potential PET-MAD, relaxation, and quasi-harmonic phonons in supercells (1-atom unit cell): 40 s on 4 vCPUs (AMD EPYC).", "The learned potential PET-OMat, relaxation, and quasi-harmonic phonons in supercells (1-atom unit cell): 24 s on 4 vCPUs (AMD EPYC).", "Together these used 16 vCPU-minutes."]}}